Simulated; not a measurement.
{"formula": "Y3Zn9Ge2", "space_group": "Immm", "property": "Bader charges", "method": {"name": "r²SCAN, with Bader's analysis of the density", "program": "our DFT code", "known_error": "In our tests on over 100 crystals, our DFT code's and VASP's mean charges of an element differed by 0.01 e in the median, and by about 0.3 e at most, in perchlorates, where our DFT code's match a calculation with all the electrons."}, "notes": ["Sites are numbered by element in the order of the structure's list, and are given only where an element's atoms differ by 0.05 e or more.", "A Bader charge is not an oxidation state: in a salt it's usually smaller, and in an alloy it also counts how the atoms share the space.", "Our own script averages the atoms' charges, and gives any maximum of the density on a bond between two like atoms of a non-metal or metalloid to those atoms.", "Electrons between the atoms, as in an electride, count as an atom's unless the density has a maximum there."], "structure": {"cell": {"a": 4.214, "b": 9.668, "c": 12.211}, "sites": [["Y", "2a", 0, 0, 0], ["Y", "4i", 0, 0, 0.3102], ["Zn", "2d", 0.5, 0, 0.5], ["Zn", "8l", 0, 0.2713, 0.1468], ["Zn", "8l", 0, 0.3729, 0.3398], ["Ge", "4h", 0, 0.2088, 0.5]], "relaxed_in": "r²SCAN", "starting_structure": "a calculated one from the Alexandria database"}, "values": {"mean_charges_e": {"Y": 1.63, "Zn": -0.37, "Ge": -0.8}, "charges_of_unlike_sites_e": {"Zn1": -0.19, "Zn2": -0.31, "Zn3": -0.47}, "mean_basin_volumes_Å3": {"Y": 16.0, "Zn": 17.5, "Ge": 21.8}}, "ground_state": {"method": "r²SCAN", "program": "our DFT code", "energy_above_hull_meV_per_atom": 111, "magnetic_order": "none"}, "run_times": {"this_property": ["Our DFT code, r²SCAN single point with Bader charges (14 atoms, 375 k-points): 31 s on 16 vCPUs (Intel Xeon)."]}}